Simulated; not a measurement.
{"formula": "Pb3EuI8", "space_group": "R-3m", "property": "band gap", "method": {"name": "HSE06, without phonons or spin–orbit coupling", "program": "our DFT code", "known_error": "In our tests on three rock-salt chalcogenides of divalent europium, HSE06's gap was 1 to 1.5 eV narrower than the measured one, and we have no test on its other compounds."}, "notes": ["With divalent europium this gap depends on the code: VASP's is usually about 0.3 eV narrower than our DFT code's.", "Spin–orbit coupling, which is left out, may narrow this gap.", "In our tests on 186 insulators with lead, it took 0.3 eV off the gap in the median, and up to 1.4.", "HSE06 with spin–orbit coupling isn't set up here for magnets.", "Coordinates of k are in the reciprocal axes of the conventional cell.", "The remaining notes are on the crystal's structure and ground state.", "r²SCAN can make the volume of a compound of divalent Eu 5% too small.", "r²SCAN puts europium's filled 4f states too high, so the real gap may be much wider than r²SCAN's.", "r²SCAN+rVV10 can choose the wrong magnetic order, or give one to a crystal that really has none."], "caution": "The crystal's structure or ground state is in some doubt; see the notes after the results.", "values": {"band_gap_eV": 2.2, "gap_type": "direct", "valence_top_at": "zone-boundary point k = (0, 0, 1.5)", "conduction_bottom_at": "zone-boundary point k = (0, 0, 1.5)", "least_direct_gap_eV": 2.2, "band_gap_with_spin_orbit_eV": null}, "structure": {"cell": {"a": 4.583, "c": 84.479}, "sites": [["Pb", "3a", 0, 0, 0], ["Pb", "6c", 0, 0, 0.0831], ["Eu", "3b", 0, 0, 0.5], ["I", "6c", 0, 0, 0.1885], ["I", "6c", 0, 0, 0.2724], ["I", "6c", 0, 0, 0.3555], ["I", "6c", 0, 0, 0.4385]], "relaxed_in": "r²SCAN+rVV10", "starting_structure": "a calculated one, made by putting other elements into a structure from the Materials Project or the Crystallography Open Database and relaxing it with the learned potential PET-OMat"}, "ground_state": {"method": "r²SCAN+rVV10", "program": "our DFT code", "energy_above_hull_meV_per_atom": 3, "band_gap_eV": 0.44, "band_gap_with_spin_orbit_eV": 0.0, "magnetic_order": "ferromagnetic", "kind_of_order_is_decided_in_this_method": false}, "notes_on_the_results": {"notes": ["Both edges belong to the majority spin.", "The remaining notes are on the crystal's structure and ground state.", "The magnetic order is undecided, since the lowest states are too close to rank with confidence."]}, "run_times": {"this_property": ["Our DFT code, HSE06 single point with band energies (12 atoms, 25 k-points, bands at 5 k-points, spin-polarised): 52 s on 16 vCPUs (AMD EPYC)."]}}